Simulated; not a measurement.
{"formula": "NiSeCl", "space_group": "Pmmn", "property": "Bader charges", "method": {"name": "r²SCAN+rVV10, with Bader's analysis of the density", "program": "our DFT code", "known_error": "In our tests on over 100 crystals, our DFT code's and VASP's mean charges of an element differed by 0.01 e in the median, and by about 0.3 e at most, in perchlorates, where our DFT code's match a calculation with all the electrons."}, "notes": ["A Bader charge is not an oxidation state: in a salt it's usually smaller, and in an alloy it also counts how the atoms share the space.", "Our own script averages the atoms' charges, and gives any maximum of the density on a bond between two like atoms of a non-metal or metalloid to those atoms.", "Electrons between the atoms, as in an electride, count as an atom's unless the density has a maximum there.", "The remaining notes are on the crystal's structure and ground state.", "Without a U, r²SCAN+rVV10 can turn an insulating oxide or halide with moments into a metal.", "r²SCAN+rVV10 can give a metal moments that are too large, or that the real one lacks, and can choose the wrong order."], "values": {"mean_charges_e": {"Ni": 0.7, "Se": -0.22, "Cl": -0.48}, "mean_basin_volumes_Å3": {"Ni": 10.1, "Se": 22.4, "Cl": 25.0}}, "structure": {"origin_choice": 2, "cell": {"a": 3.309, "b": 5.08, "c": 6.843}, "sites": [["Ni", "2a", 0.25, 0.25, 0.1359], ["Se", "2b", 0.25, 0.75, 0.104], ["Cl", "2b", 0.25, 0.75, 0.6385]], "relaxed_in": "r²SCAN+rVV10", "starting_structure": "a calculated one, made by putting other elements into a structure from the Materials Project or the Crystallography Open Database and relaxing it with the learned potential PET-OMat"}, "ground_state": {"method": "r²SCAN+rVV10", "program": "our DFT code", "energy_above_hull_meV_per_atom": 117, "magnetic_order": "antiferromagnetic"}, "run_times": {"this_property": ["Our DFT code, r²SCAN+rVV10 single point with Bader charges (12 atoms, 384 k-points, spin-polarised): 69 s on 16 vCPUs (AMD EPYC)."]}}